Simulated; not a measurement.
{"subject": "A step of wet etching: the Si–N bond of Si(NHSiH₃)₃–NH₂, attacked in water by HO₂⁻, keeping its O–O bond, with 3 further water molecules", "context": "The cluster is a free molecule that stands for one site of silicon nitride, with no lattice to hold it. The etchant is met in the SC-1 clean. Clusters and etchants are crossed systematically, so this needn't be a workable etch, and one step's rate isn't a film's etch rate.", "cluster_smiles": "[SiH3]N[Si:1](N[SiH3])(N[SiH3])[NH2:2]", "etchant_smiles": "[O-:3]O", "numbered_atoms": "1 is the centre, 2 leaves it, and 3 or an atom like it attacks. Protons on N, O, S and halogens are free to move, so the names are of the starting forms.", "total_charge": -1, "method": {"search": "A learned potential (OrbMol-v2), with a correction for the solvent that we fitted to DFT, searched at random for the complexes, intermediates and saddles, with protons passing directly or by way of the other molecules. It kept only paths on which the named etchant breaks the named bond, though a water may bind the centre too, and which leave the cluster's other bonds whole. So an attack by another of the molecules, on another bond or on a capping group may be faster. Most of that search ran on a quicker network that we taught to copy the potential, which then refined the lowest. All structures are closed shells, so no path by way of radicals, or of the solid's own electrons and holes, was searched.", "structures_and_vibrations": "B3LYP-D4 in PySCF, in a C-PCM continuum of water with SMD's radii (but at least 2 Å for metals), then converged the lowest candidates, followed each saddle downhill to both its ends by relaxations in short steps, and gave the vibrations, by differences of its forces. Its basis is def2-SVP on H to F, and def2-TZVP on heavier atoms without the main groups' f functions, with diffuse functions on N, chalcogens and halogens. Every structure, vibration and energy here is from DFT or beyond. ", "energies": "Final energies are single points by PySCF, in the def2-TZVPD basis with density fitting, in SMD's continuum of water at 25 °C, with SMD18's radii for Br and I and at least 2 Å for each metal. Elements past Kr have def2's scalar-relativistic core potentials, and there is no other relativity, no spin–orbit coupling and no counterpoise correction. The second continuum is C-PCM, with 1.2 times the van der Waals radii (1.32 Å for H, and at least 2.4 Å for metals) and no surface tensions. The values in a vacuum are on the same structures. There most ions with two or more negative charges don't bind their last electrons, which only the basis holds in. CCSD(T) is a composite estimate of its basis limit in a vacuum, with ωB97M-V's solvation energy added: Hartree–Fock in quadruple zeta, MP2's correlation extrapolated from triple and quadruple zeta (both by PySCF), and Psi4's DLPNO-CCSD(T) less its local MP2 in triple zeta, with its normal cut-offs, but for a tight one on pairs and looser ones on triples. The bases are jun-cc-pV(n+d)Z for H, B to F and Al to Cl, cc-pwCVnZ for the d block, and aug-cc-pwCVnZ less its highest diffuse shell for the heavier p block, with core potentials from Cu on. The d block's outer cores and the heavier p block's d shells are correlated, and other cores are frozen. On 14 small reactions of ours, the local approximation was 0.014 eV (0.6% of their mean size) from canonical CCSD(T) on average, and at most 0.04 eV (3%), and bound every complex a little too weakly.", "charges_and_bond_orders": "Charges, Wiberg's bond orders (both in intrinsic atomic orbitals) and frontier levels are ωB97M-V's in SMD. Atoms are numbered by their lines in that point's own structure, and angles are in degrees.", "free_energies": "A free energy adds to each method's energy the zero-point and thermal terms of a rigid rotor and harmonic oscillator, with Grimme's free-rotor entropy for soft modes, at 1 mol/L. Each state is the lowest arrangement that was found for it, with no symmetry number or entropy of conformers, so values are for one bond. Changes of conformer and of hydrogen bonds, the moves of protons away from an intermediate's centre or within the reactants' and products' complexes, and a metal's uptake of water are all taken to be fast.", "barriers_and_rates": "The barrier is the largest rise in free energy along the path, from the separate reactants, their complex, or any intermediate that is reached before that rise's top. B3LYP-D4, with estimated thermal terms, judges which minima off the path are so reached. But where such a minimum seemed deep enough to raise the barrier, and its way in lay within about 30 kJ/mol of that top, ωB97M-V at 25 °C settles it for all methods. Every method's barrier is along the path that is lowest by ωB97M-V, which needn't be its own lowest. Rates are Eyring's, with no tunnelling or recrossing. The continuum is that of pure water at 25 °C at every temperature, which is a rough stand-in for a hot or concentrated bath, and its own entropy is counted in the energy. Bringing molecules together costs a gas's entropy here, so a barrier from the separate reactants probably grows too fast with temperature, by roughly 15 kJ/mol in 100 K, and these rates give no reliable activation energy."}, "known_errors": "These calculations missed their check against measurements, in every method. On 31 measured rates of molecules in water, ωB97M-V's barriers are 13 kJ/mol (17%) off on average, which is over a hundredfold in rate. It orders 49 of 53 clearly different pairs of molecules' rates rightly, but its differences are about as far off as the measured ones are large. Against 19 etch rates of Si, Ge and their compounds, each taken as one site's barrier, it's 27 kJ/mol (30%) off, and orders only 16 of 21 clear pairs rightly, so it doesn't predict selectivities. Its 22 activation energies are 30 kJ/mol (51%) too low on average. No molecule tested an oxidation, fluoride's attack on Si, or any bond of Si or Ge but Si–O, and nothing tested HfO₂, ZrO₂, a low-k film or any III–V compound but AlN. For Si–N bonds, ωB97M-V's barriers are 38 kJ/mol (40%) too low on average against six etch rates of silicon nitride, and they wrongly make it faster than silica in dilute HF. In our own tests, three new searches in place of the one, with an earlier and less thorough way of following them up, moved 102 barriers by 4 kJ/mol (6%) on average, 13 of them by over 10, and by at most 26. Converging and vibrating the structures again in a triple-zeta basis on every atom moved 21 smaller cases' barriers by 1.2 kJ/mol (1.4%) on average, and by at most 4. The forces leave out the grid's response. Adding it, on a finer grid, moved 34 structures' free energies by 0.3 kJ/mol on average (0.4% of a typical barrier), and by at most 3.", "separate_reactants": {"about": "The zero of every level is the cluster alone at 1 mol/L, and the etchant together with its waters at 1 mol/L, each in the continuum. The etchant's waters are arranged as in a further search, for forms with fewer hydrogen bonds, whose softer vibrations lower the free energy. ", "cluster": {"centre": "Si2", "centre's_charge": 1.76, "centre's_neighbours": [{"atoms": "Si2–N1", "group": "NH₂, which leaves", "length_ang": 1.716, "bond_order": 0.82, "charge": -1.05, "hydrogen_bonds_accepted": 0}, {"atoms": "Si2–N3", "group": "NH(Si)", "length_ang": 1.729, "bond_order": 0.73, "charge": -1.2, "hydrogen_bonds_accepted": 0, "angle_from_the_leaving_atom": 116}, {"atoms": "Si2–N5", "group": "NH(Si)", "length_ang": 1.72, "bond_order": 0.76, "charge": -1.19, "hydrogen_bonds_accepted": 0, "angle_from_the_leaving_atom": 109}, {"atoms": "Si2–N7", "group": "NH(Si)", "length_ang": 1.724, "bond_order": 0.75, "charge": -1.2, "hydrogen_bonds_accepted": 0, "angle_from_the_leaving_atom": 110}], "highest_filled_eV": -9.426, "lowest_empty_eV": 0.859}, "etchant_with_its_waters": {"molecules": "HO₂⁻ + 3 H₂O", "highest_filled_eV": -8.871, "imaginary_modes_counted_as_real_per_cm": ["54i"]}}, "mechanism": "associative: the centre takes a new group, and the bond breaks afterwards", "lowest_path_found": [{"point": "the reactants' complex", "molecules": "Si₄H₁₄N₄ + HO₂⁻ + 3 H₂O", "free_energy_at_25_C_kJ_per_mol": {"PBE0-D3(BJ)": 23.1, "r²SCAN-D4": 21.6, "LC-ωPBE-D3(BJ)": 30.4}, "energy_without_thermal_terms_by_ωB97M-V_kJ_per_mol": -43.1, "centre": "Si3", "centre's_charge": 1.75, "centre's_neighbours": [{"atoms": "Si3–N8", "group": "NH₂, which leaves", "length_ang": 1.735, "bond_order": 0.77, "charge": -1.0, "hydrogen_bonds_accepted": 1}, {"atoms": "Si3–N2", "group": "NH(Si)", "length_ang": 1.711, "bond_order": 0.78, "charge": -1.2, "hydrogen_bonds_accepted": 0, "angle_from_the_leaving_atom": 109}, {"atoms": "Si3–N4", "group": "NH(Si)", "length_ang": 1.725, "bond_order": 0.76, "charge": -1.19, "hydrogen_bonds_accepted": 0, "angle_from_the_leaving_atom": 113}, {"atoms": "Si3–N6", "group": "NH(Si)", "length_ang": 1.73, "bond_order": 0.75, "charge": -1.18, "hydrogen_bonds_accepted": 1, "angle_from_the_leaving_atom": 109}]}, {"point": "saddle 1", "what": "Between the two ends of its descents, Si3–O9 forms.", "unstable_mode_per_cm": "112i", "that_mode_mostly_changes": ["Si3–O9"], "free_energy_at_25_C_kJ_per_mol": {"PBE0-D3(BJ)": 54.2, "r²SCAN-D4": 48.0, "LC-ωPBE-D3(BJ)": 55.4}, "energy_without_thermal_terms_by_ωB97M-V_kJ_per_mol": -29.5, "centre": "Si3", "centre's_charge": 1.71, "centre's_neighbours": [{"atoms": "Si3–N8", "group": "NH₂, which leaves", "length_ang": 1.741, "bond_order": 0.77, "charge": -0.99, "hydrogen_bonds_accepted": 1}, {"atoms": "Si3–N2", "group": "NH(Si)", "length_ang": 1.748, "bond_order": 0.71, "charge": -1.17, "hydrogen_bonds_accepted": 1, "angle_from_the_leaving_atom": 116}, {"atoms": "Si3–N4", "group": "NH(Si)", "length_ang": 1.762, "bond_order": 0.69, "charge": -1.19, "hydrogen_bonds_accepted": 0, "angle_from_the_leaving_atom": 100}, {"atoms": "Si3–N6", "group": "NH(Si)", "length_ang": 1.721, "bond_order": 0.77, "charge": -1.17, "hydrogen_bonds_accepted": 0, "angle_from_the_leaving_atom": 118}, {"atoms": "Si3–O9", "group": "O(O)", "length_ang": 2.467, "bond_order": 0.16, "charge": -0.55, "hydrogen_bonds_accepted": 2, "angle_from_the_leaving_atom": 79}]}, {"point": "intermediate 1", "what": "an adduct", "molecules": "Si₄H₁₅N₄O₂⁻ + 3 H₂O", "free_energy_at_25_C_kJ_per_mol": {"PBE0-D3(BJ)": 37.5, "r²SCAN-D4": 30.2, "LC-ωPBE-D3(BJ)": 39.0}, "energy_without_thermal_terms_by_ωB97M-V_kJ_per_mol": -53.4, "centre": "Si3", "centre's_charge": 1.67, "centre's_neighbours": [{"atoms": "Si3–N8", "group": "NH₂, which leaves", "length_ang": 1.77, "bond_order": 0.71, "charge": -0.99, "hydrogen_bonds_accepted": 1}, {"atoms": "Si3–N2", "group": "NH(Si)", "length_ang": 1.748, "bond_order": 0.74, "charge": -1.17, "hydrogen_bonds_accepted": 0, "angle_from_the_leaving_atom": 120}, {"atoms": "Si3–N4", "group": "NH(Si)", "length_ang": 1.763, "bond_order": 0.71, "charge": -1.17, "hydrogen_bonds_accepted": 0, "angle_from_the_leaving_atom": 118}, {"atoms": "Si3–N6", "group": "NH(Si)", "length_ang": 1.82, "bond_order": 0.6, "charge": -1.17, "hydrogen_bonds_accepted": 0, "angle_from_the_leaving_atom": 93}, {"atoms": "Si3–O9", "group": "O(O)", "length_ang": 1.961, "bond_order": 0.38, "charge": -0.51, "hydrogen_bonds_accepted": 2, "angle_from_the_leaving_atom": 87}]}, {"point": "saddle 2", "what": "Between the two ends of its descents, H27 moves from O11 to N8.", "unstable_mode_per_cm": "1012i", "that_mode_mostly_changes": ["O11–H27", "N8–H27"], "free_energy_at_25_C_kJ_per_mol": {"PBE0-D3(BJ)": 52.9, "r²SCAN-D4": 42.5, "LC-ωPBE-D3(BJ)": 59.9}, "energy_without_thermal_terms_by_ωB97M-V_kJ_per_mol": -27.4, "centre": "Si3", "centre's_charge": 1.68, "centre's_neighbours": [{"atoms": "Si3–N8", "group": "NH₃, which leaves", "length_ang": 1.89, "bond_order": 0.54, "charge": -0.88, "hydrogen_bonds_accepted": 0}, {"atoms": "Si3–N2", "group": "NH(Si)", "length_ang": 1.776, "bond_order": 0.67, "charge": -1.17, "hydrogen_bonds_accepted": 1, "angle_from_the_leaving_atom": 94}, {"atoms": "Si3–N4", "group": "NH(Si)", "length_ang": 1.745, "bond_order": 0.76, "charge": -1.16, "hydrogen_bonds_accepted": 0, "angle_from_the_leaving_atom": 94}, {"atoms": "Si3–N6", "group": "NH(Si)", "length_ang": 1.763, "bond_order": 0.72, "charge": -1.14, "hydrogen_bonds_accepted": 1, "angle_from_the_leaving_atom": 91}, {"atoms": "Si3–O10", "group": "O(O)", "length_ang": 1.88, "bond_order": 0.43, "charge": -0.54, "hydrogen_bonds_accepted": 0, "angle_from_the_leaving_atom": 175}], "other_changing_bonds": [{"atoms": "N8–H27", "length_ang": 1.28, "bond_order": 0.46}, {"atoms": "O11–H27", "length_ang": 1.236, "bond_order": 0.41}]}, {"point": "intermediate 2", "what": "an adduct", "molecules": "Si₄H₁₅N₄O₂⁻ + 3 H₂O", "free_energy_at_25_C_kJ_per_mol": {"PBE0-D3(BJ)": 28.4, "r²SCAN-D4": 16.7, "LC-ωPBE-D3(BJ)": 30.2}, "energy_without_thermal_terms_by_ωB97M-V_kJ_per_mol": -63.5, "centre": "Si3", "centre's_charge": 1.69, "centre's_neighbours": [{"atoms": "Si3–N8", "group": "NH₃, which leaves", "length_ang": 2.039, "bond_order": 0.4, "charge": -0.75, "hydrogen_bonds_accepted": 0}, {"atoms": "Si3–N2", "group": "NH(Si)", "length_ang": 1.758, "bond_order": 0.72, "charge": -1.17, "hydrogen_bonds_accepted": 1, "angle_from_the_leaving_atom": 87}, {"atoms": "Si3–N4", "group": "NH(Si)", "length_ang": 1.807, "bond_order": 0.61, "charge": -1.17, "hydrogen_bonds_accepted": 0, "angle_from_the_leaving_atom": 176}, {"atoms": "Si3–N6", "group": "NH(Si)", "length_ang": 1.75, "bond_order": 0.74, "charge": -1.17, "hydrogen_bonds_accepted": 0, "angle_from_the_leaving_atom": 87}, {"atoms": "Si3–O9", "group": "O(O)", "length_ang": 1.711, "bond_order": 0.66, "charge": -0.58, "hydrogen_bonds_accepted": 0, "angle_from_the_leaving_atom": 89}]}, {"point": "saddle 3", "what": "Between the two ends of its descents, Si3–N8 breaks.", "unstable_mode_per_cm": "104i", "that_mode_mostly_changes": ["Si3–N8"], "free_energy_at_25_C_kJ_per_mol": {"PBE0-D3(BJ)": 30.6, "r²SCAN-D4": 16.2, "LC-ωPBE-D3(BJ)": 31.1}, "energy_without_thermal_terms_by_ωB97M-V_kJ_per_mol": -50.4, "note": "By ωB97M-V, with the thermal terms, it lies under a neighbouring minimum, and so is no barrier from that side.", "centre": "Si3", "centre's_charge": 1.74, "centre's_neighbours": [{"atoms": "Si3–N8", "group": "NH₃, which leaves", "length_ang": 2.538, "bond_order": 0.17, "charge": -0.81, "hydrogen_bonds_accepted": 0}, {"atoms": "Si3–N2", "group": "NH(Si)", "length_ang": 1.729, "bond_order": 0.75, "charge": -1.18, "hydrogen_bonds_accepted": 0, "angle_from_the_leaving_atom": 81}, {"atoms": "Si3–N4", "group": "NH(Si)", "length_ang": 1.723, "bond_order": 0.76, "charge": -1.19, "hydrogen_bonds_accepted": 0, "angle_from_the_leaving_atom": 84}, {"atoms": "Si3–N6", "group": "NH(Si)", "length_ang": 1.728, "bond_order": 0.76, "charge": -1.18, "hydrogen_bonds_accepted": 0, "angle_from_the_leaving_atom": 80}, {"atoms": "Si3–O10", "group": "O(O)", "length_ang": 1.716, "bond_order": 0.61, "charge": -0.59, "hydrogen_bonds_accepted": 0, "angle_from_the_leaving_atom": 174}]}, {"point": "the products' complex", "molecules": "Si₄H₁₂N₃O₂⁻ + NH₃ + 3 H₂O", "free_energy_at_25_C_kJ_per_mol": {"PBE0-D3(BJ)": -11.7, "r²SCAN-D4": -21.3, "LC-ωPBE-D3(BJ)": -6.0}, "energy_without_thermal_terms_by_ωB97M-V_kJ_per_mol": -83.7, "centre": "Si3", "centre's_charge": 1.78, "centre's_neighbours": [{"atoms": "Si3–N8", "group": "NH₃, which leaves", "length_ang": 3.851, "bond_order": 0, "charge": -0.83, "hydrogen_bonds_accepted": 1}, {"atoms": "Si3–N2", "group": "NH(Si)", "length_ang": 1.72, "bond_order": 0.75, "charge": -1.19, "hydrogen_bonds_accepted": 0}, {"atoms": "Si3–N4", "group": "NH(Si)", "length_ang": 1.71, "bond_order": 0.77, "charge": -1.2, "hydrogen_bonds_accepted": 0}, {"atoms": "Si3–N6", "group": "NH(Si)", "length_ang": 1.716, "bond_order": 0.76, "charge": -1.19, "hydrogen_bonds_accepted": 0}, {"atoms": "Si3–O9", "group": "O(O)", "length_ang": 1.662, "bond_order": 0.7, "charge": -0.62, "hydrogen_bonds_accepted": 0}]}], "barrier": {"at_25_C_kJ_per_mol": {"ωB97M-V": 57.8, "PBE0-D3(BJ)": 54.2, "r²SCAN-D4": 48.0, "LC-ωPBE-D3(BJ)": 59.9, "ωB97M-V in C-PCM": 58.5}, "range_over_the_methods_kJ_per_mol": 11.9, "that_range_as_percent_of_ωB97M-V's_barrier": 21, "by_ωB97M-V_it_runs": "from the separate reactants to saddle 2", "its_parts_by_ωB97M-V_kJ_per_mol": {"energy_in_a_vacuum": -99.2, "the_continuum": 71.8, "zero_point_energy": 14.8, "thermal_enthalpy": -10.1, "minus_T_times_entropy": 80.5}, "the_same_rise_by_the_structures'_B3LYP-D4_kJ_per_mol": 69.7}, "rates": [{"celsius": 25, "barrier_by_ωB97M-V_kJ_per_mol": 57.8, "log10_of_the_rate_per_second_with_1_mol_per_L_of_etchant": {"ωB97M-V": 2.7, "PBE0-D3(BJ)": 3.3, "r²SCAN-D4": 4.4, "LC-ωPBE-D3(BJ)": 2.3, "ωB97M-V in C-PCM": 2.5}, "log10_of_the_dilute_rate_constant_from_the_separate_reactants_by_ωB97M-V_L_per_mol_s": 2.7}, {"celsius": 80, "barrier_by_ωB97M-V_kJ_per_mol": 72.0, "log10_of_the_rate_per_second_with_1_mol_per_L_of_etchant": {"ωB97M-V": 2.2, "PBE0-D3(BJ)": 2.9, "r²SCAN-D4": 3.9, "LC-ωPBE-D3(BJ)": 1.9, "ωB97M-V in C-PCM": 2.1}}], "net_reaction": {"about": "That bond's reaction with the neutral reagent, between separate molecules in the continuum with no explicit water, each at 1 mol/L but for water, which is pure. Against eight measured equilibria, ωB97M-V's net reactions are 28 kJ/mol (109%) too favourable for the four in which HF replaces a borate's OH, and 6 (47%) off on average for the rest.", "smiles": "N[Si](N[SiH3])(N[SiH3])N[SiH3] + OO >> N + OO[Si](N[SiH3])(N[SiH3])N[SiH3]", "free_energy_at_25_C_kJ_per_mol": {"ωB97M-V": -33.4, "PBE0-D3(BJ)": -29.2, "r²SCAN-D4": -38.0, "LC-ωPBE-D3(BJ)": -28.0, "CCSD(T)": -34.2}, "energy_without_thermal_terms_by_ωB97M-V_kJ_per_mol": -35.2}, "other_saddles_or_held_points": {"about": "These are the structures' own B3LYP-D4 energies, with no thermal terms, above the reactants' complex. None is on the paths above.", "list": [{"between": ["intermediate 2", "a side reaction's product"], "is_a_saddle": true, "energy_kJ_per_mol": 32.6, "changing_bonds_ang": ["Si–O 1.93", "Si–O 2.58", "N–H 1.34", "O–H 1.19"]}, {"between": ["the products' complex", "an adduct"], "is_a_saddle": true, "energy_kJ_per_mol": 35.3, "changing_bonds_ang": ["Si–N 2.77"]}, {"between": ["an adduct", "an adduct"], "is_a_saddle": true, "energy_kJ_per_mol": 40.1, "changing_bonds_ang": ["N–H 1.24", "O–H 1.28"]}, {"between": ["an adduct", "an adduct"], "is_a_saddle": true, "energy_kJ_per_mol": 41.8, "changing_bonds_ang": ["Si–O 2.57"]}, {"between": ["the reactants' complex", "an adduct"], "is_a_saddle": true, "energy_kJ_per_mol": 45.9, "changing_bonds_ang": ["Si–O 2.51"]}, {"between": ["the reactants' complex", "intermediate 2"], "is_a_saddle": true, "energy_kJ_per_mol": 73.3, "changing_bonds_ang": ["Si–O 2.19", "O–H 1.07", "O–H 1.72", "O–H 1.44"]}]}, "starts_in_the_search": 27734, "series": ["Si–NH₂, with NH₂ or NHSiH₃ on the centre, in which what changes is the number of NHSiH₃ groups on the centre", "Si(NHSiH₃)₃–NH₂ with each etchant"], "structures_ang": {"the separate cluster": ["N -1.683 1.967 0.838", "Si -0.598 0.756 0.290", "N 0.693 1.296 -0.725", "Si 1.184 0.576 -2.216", "N 0.126 0.011 1.661", "Si 1.791 -0.418 1.836", "N -1.451 -0.433 -0.621", "Si -1.485 -2.130 -0.303", "H -1.323 2.717 1.427", "H -2.371 2.342 0.186", "H 1.184 2.150 -0.459", "H 2.419 1.266 -2.667", "H 1.474 -0.873 -2.068", "H 0.166 0.707 -3.294", "H -0.473 -0.176 2.466", "H 2.691 0.764 1.925", "H 2.274 -1.250 0.705", "H 1.926 -1.196 3.094", "H -2.026 -0.116 -1.403", "H -2.265 -2.776 -1.390", "H -2.129 -2.464 0.996", "H -0.123 -2.722 -0.276"], "the reactants' complex": ["Si 1.206 2.444 -1.644", "N 0.775 1.152 -0.584", "Si -0.691 0.996 0.284", "N -1.586 2.459 0.092", "Si -2.930 2.747 -0.957", "N -1.612 -0.291 -0.412", "Si -1.273 -1.017 -1.955", "N -0.345 0.616 1.940", "O 1.769 -1.151 2.513", "O 1.676 -2.244 1.542", "O -0.895 -2.759 1.270", "O 2.715 -1.162 -0.573", "O 3.116 -4.160 2.585", "H 0.201 2.666 -2.715", "H 2.501 2.089 -2.279", "H 1.377 3.741 -0.937", "H 1.472 0.398 -0.502", "H -1.342 3.234 0.710", "H -3.175 4.210 -1.002", "H -4.181 2.083 -0.498", "H -2.654 2.252 -2.328", "H -2.569 -0.417 -0.074", "H 0.014 -1.752 -1.925", "H -1.203 -0.032 -3.064", "H -2.372 -1.973 -2.241", "H 0.038 1.389 2.490", "H -1.122 0.215 2.469", "H 1.012 -0.556 2.253", "H -1.193 -1.966 0.787", "H 0.091 -2.592 1.393", "H 2.307 -1.617 0.242", "H 2.282 -1.583 -1.330", "H 4.018 -4.011 2.269", "H 2.572 -3.408 2.180"], "saddle 1": ["Si 1.410 -2.265 -1.273", "N -0.059 -1.808 -0.485", "Si -0.618 -0.218 -0.022", "N -1.814 0.128 -1.268", "Si -1.968 -0.650 -2.791", "N 0.510 1.054 -0.293", "Si 0.345 2.283 -1.489", "N -1.618 -0.139 1.401", "O 1.071 -0.556 1.744", "O 0.849 -1.902 2.255", "O -1.621 2.484 2.330", "O 3.614 -0.330 1.207", "O 0.691 1.283 3.617", "H 2.112 -1.068 -1.792", "H 1.101 -3.181 -2.402", "H 2.349 -2.985 -0.371", "H -0.809 -2.498 -0.566", "H -2.527 0.826 -1.055", "H -2.520 -2.033 -2.709", "H -2.889 0.146 -3.643", "H -0.661 -0.768 -3.490", "H 1.335 1.109 0.298", "H 1.522 3.183 -1.343", "H 0.342 1.774 -2.885", "H -0.877 3.115 -1.324", "H -2.577 -0.458 1.263", "H -1.239 -0.556 2.249", "H 0.483 -2.328 1.450", "H -1.310 3.051 1.608", "H -1.674 1.568 1.928", "H 3.671 -0.169 0.255", "H 2.622 -0.441 1.393", "H -0.065 1.794 3.266", "H 0.824 0.555 2.938"], "intermediate 1": ["Si -1.183 2.517 -0.465", "N -0.907 0.881 -0.910", "Si 0.234 -0.210 -0.159", "N 1.637 -0.762 -1.072", "Si 3.277 -0.542 -0.604", "N 1.124 1.100 0.738", "Si 1.280 1.490 2.395", "N -0.199 -1.074 1.323", "O -0.807 -1.557 -1.132", "O -0.274 -2.897 -0.971", "O -2.613 -0.091 2.225", "O -0.701 -1.254 -3.809", "O -3.372 -1.565 -0.122", "H -2.337 2.993 -1.280", "H -1.558 2.714 0.963", "H -0.049 3.437 -0.747", "H -1.578 0.502 -1.576", "H 1.487 -1.121 -2.014", "H 3.521 -0.968 0.798", "H 3.796 0.849 -0.735", "H 4.119 -1.393 -1.492", "H 1.622 1.752 0.132", "H 1.845 0.365 3.198", "H -0.002 1.847 3.066", "H 2.200 2.651 2.537", "H 0.503 -1.092 2.061", "H -0.517 -2.032 1.186", "H 0.692 -2.733 -0.995", "H -1.691 -0.382 1.947", "H -2.613 0.871 2.105", "H -0.753 -1.346 -2.820", "H -0.466 -0.325 -3.951", "H -3.252 -1.027 0.689", "H -2.463 -1.598 -0.509"], "saddle 2": ["Si 1.938 0.588 -2.138", "N 1.011 0.691 -0.684", "Si -0.254 -0.473 -0.240", "N -0.405 -1.889 -1.248", "Si 0.583 -3.306 -1.240", "N -1.051 -0.232 1.314", "Si -0.967 -1.437 2.563", "N -1.622 0.470 -1.141", "O 2.097 -0.774 1.245", "O 0.997 -1.531 0.681", "O -2.084 2.795 -0.298", "O 0.351 3.616 0.406", "O 0.456 1.863 2.637", "H 2.787 -0.627 -2.124", "H 1.116 0.535 -3.382", "H 2.809 1.788 -2.230", "H 2.069 0.019 0.643", "H -1.170 -1.902 -1.920", "H 0.457 -4.171 -0.038", "H 2.026 -3.066 -1.486", "H 0.096 -4.133 -2.387", "H -1.934 0.280 1.296", "H -2.112 -1.149 3.477", "H -1.150 -2.833 2.089", "H 0.259 -1.369 3.391", "H -2.517 -0.027 -1.099", "H -1.857 1.657 -0.723", "H -1.410 0.562 -2.138", "H -2.495 3.284 -1.026", "H -0.575 3.368 0.114", "H 0.474 3.096 1.229", "H 0.776 1.661 -0.446", "H 1.347 1.494 2.735", "H -0.047 1.150 2.169"], "intermediate 2": ["Si 0.253 -0.551 3.185", "N 0.243 0.650 1.943", "Si -0.465 0.415 0.351", "N -0.876 -1.326 0.611", "Si -0.090 -2.667 -0.105", "N -2.111 0.903 0.011", "Si -3.386 -0.153 -0.463", "N 0.082 2.333 -0.066", "O 0.530 -0.123 -0.932", "O 1.641 0.662 -1.457", "O 3.086 0.653 0.761", "O 2.948 -1.306 -2.608", "O 0.382 2.148 -3.187", "H -1.088 -1.068 3.571", "H 0.823 0.109 4.395", "H 1.117 -1.718 2.878", "H 0.431 1.597 2.271", "H -1.652 -1.557 1.229", "H -0.320 -2.832 -1.568", "H -0.638 -3.901 0.537", "H 1.383 -2.700 0.106", "H -2.334 1.892 -0.085", "H -3.875 -1.044 0.625", "H -3.057 -1.025 -1.622", "H -4.532 0.709 -0.867", "H 1.086 2.481 0.058", "H -0.405 3.013 0.524", "H 2.326 0.617 1.371", "H -0.119 2.569 -1.044", "H 2.628 0.674 -0.133", "H 2.450 -0.545 -2.167", "H 2.914 -2.024 -1.959", "H 0.900 1.542 -2.561", "H -0.277 1.575 -3.603"], "saddle 3": ["Si -0.551 2.485 1.804", "N -1.098 0.865 1.591", "Si -0.493 -0.234 0.401", "N -1.078 -0.090 -1.214", "Si -2.634 0.075 -1.908", "N 0.041 -1.790 0.928", "Si 1.574 -2.101 1.653", "N -2.742 -1.324 0.845", "O 1.703 0.380 -0.999", "O 1.027 0.555 0.288", "O 1.797 -1.947 -2.254", "O 1.090 2.671 -2.130", "O 4.211 0.670 -0.333", "H -1.541 3.172 2.678", "H 0.776 2.612 2.463", "H -0.478 3.234 0.521", "H -1.880 0.580 2.175", "H -0.298 0.142 -1.834", "H -2.471 0.652 -3.269", "H -3.368 -1.212 -2.054", "H -3.522 0.975 -1.123", "H -0.599 -2.579 0.893", "H 1.530 -3.484 2.201", "H 2.723 -2.033 0.714", "H 1.873 -1.173 2.776", "H -3.589 -0.753 0.804", "H -2.659 -1.634 1.817", "H 2.480 -2.470 -1.810", "H -2.930 -2.165 0.294", "H 1.727 -1.109 -1.704", "H 0.428 3.052 -1.535", "H 1.328 1.787 -1.705", "H 4.385 1.621 -0.385", "H 3.236 0.572 -0.589"], "the products' complex": ["Si -2.660 -0.944 -1.027", "N -1.691 0.412 -0.558", "Si -0.231 0.324 0.348", "N 0.324 -1.293 0.316", "Si 0.362 -2.392 1.644", "N -0.554 0.765 1.975", "Si -2.103 1.058 2.679", "N 0.134 0.095 -3.479", "O 0.816 1.369 -0.410", "O 2.017 1.415 0.460", "O 1.868 -1.752 -2.304", "O 1.551 3.580 1.863", "O 3.613 -0.203 -0.775", "H -3.940 -0.413 -1.562", "H -2.956 -1.845 0.116", "H -2.016 -1.766 -2.083", "H -2.085 1.334 -0.751", "H 0.785 -1.604 -0.547", "H 0.782 -3.719 1.126", "H 1.317 -1.995 2.714", "H -0.971 -2.529 2.285", "H 0.252 0.927 2.579", "H -3.019 -0.097 2.496", "H -1.903 1.289 4.132", "H -2.786 2.249 2.107", "H -0.477 0.442 -2.735", "H 0.614 0.909 -3.869", "H -0.472 -0.270 -4.217", "H 1.262 -1.095 -2.749", "H 2.522 -1.202 -1.814", "H 1.731 2.739 1.331", "H 0.704 3.412 2.301", "H 4.208 0.347 -1.305", "H 3.002 0.454 -0.287"]}, "run_times": ["search by a learned potential (OrbMol-v2) plus a model of solvation, 3 runs (34 atoms): 1,264 to 1,566 s each on 32 vCPUs (AMD EPYC, Intel Xeon).", "convergence of saddles, with the descents to their ends, by B3LYP-D4 in C-PCM water, in PySCF, 15 runs (34 atoms): 719 to 2,765 s each on 16 vCPUs (AMD EPYC, Intel Xeon).", "relaxation of the lowest candidates by B3LYP-D4 in C-PCM water, in PySCF, 8 runs (34 atoms): 501 to 922 s each on 16 vCPUs (AMD EPYC, Intel Xeon).", "vibrations by B3LYP-D4 in C-PCM water, in PySCF, 7 runs (34 atoms): 1,103 to 1,655 s each on 32 vCPUs (AMD EPYC, Intel Xeon).", "def2-TZVPD single points in PySCF, in four functionals in SMD water, and in ωB97M-V also in C-PCM and a vacuum, 13 runs (34 atoms): 803 to 1,095 s each on 8 vCPUs (AMD EPYC, Intel Xeon).", "search by a learned potential (OrbMol-v2) plus a model of solvation, 3 runs (12 to 22 atoms): 277 to 445 s each on 16 vCPUs (AMD EPYC).", "relaxation of the lowest candidates by B3LYP-D4 in C-PCM water, in PySCF, 2 runs (22 atoms): 266 to 413 s each on 8 vCPUs (AMD EPYC).", "vibrations by B3LYP-D4 in C-PCM water, in PySCF, 2 runs (22 atoms): 411 to 444 s each on 16 vCPUs (AMD EPYC).", "relaxation of the lowest candidates by B3LYP-D4 in C-PCM water, in PySCF, 3 runs (4 to 12 atoms): 19 to 139 s each on 4 vCPUs (AMD EPYC, Intel Xeon).", "vibrations by B3LYP-D4 in C-PCM water, in PySCF, 3 runs (4 to 12 atoms): 12 to 170 s each on 4 vCPUs (AMD EPYC).", "search by a learned potential (OrbMol-v2) plus a model of solvation, 2 runs (4 atoms): 14 to 60 s each on 4 vCPUs (AMD EPYC).", "def2-TZVPD single points in PySCF, in four functionals in SMD water, and in ωB97M-V also in C-PCM and a vacuum, 5 runs (4 to 22 atoms): 14 to 430 s each on 4 vCPUs (AMD EPYC, Intel Xeon)."]}